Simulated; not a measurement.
{"formula": "Rb2KGa3F12", "space_group": "R-3m", "property": "relaxed structure and formation energy", "method": {"name": "r²SCAN", "program": "dft", "known_error": "On oxides and halides in our tests, it missed measured formation enthalpies by 0.07 eV per atom and volumes by 1% on average. Its competing phases and elements may have used any of our builds. Put on one zero, their energies agreed within 0.13 meV per atom in nine of ten, but about one magnetic run in fifty ended in another state."}, "notes": ["A learned potential took the relaxation's first steps, and DFT finished it. No distortion of lower symmetry was looked for, except any that an order of spins or orbitals brings, so the crystal may be unstable against one.", "The hull is built from a list of measured and predicted phases of these elements, in the same method. Most of those were relaxed by a learned potential and then loosely by DFT, which in a few left the potential's cell as it was.", "A label such as F1 counts that element's sites, in the structure's order.", "The formation energy is relative to bcc Rb, bcc K, α-Ga and F₂ molecules.", "Our list of phases has no other structure of this formula, so none was compared.", "The gap of a halide in r²SCAN is typically 25 to 35% too narrow, by our tests."], "values": {"formation_energy_eV_per_atom": -3.02, "energy_above_hull_meV_per_atom": 5, "cohesive_energy_eV_per_atom": 4.21, "band_gap_eV": 6.56, "gap_is_direct": false, "least_direct_gap_eV": 6.6, "density_g_per_cm3": 3.9, "volume_Å3_per_atom": 15.32, "magnetic_order": "none", "dimensions_of_bonding": 3, "is_polar": false, "nearest_neighbours_Å": {"Ga–F": 1.82, "K–F": 2.66, "Rb–F": 2.75}, "neighbours": {"Rb": "9 F (3 at 2.75, 3 at 3.18 and 3 at 3.50 Å) [6 more F at 3.69 Å]", "K": "12 F (6 at 2.66 and 6 at 3.14 Å)", "Ga": "6 F (2 at 1.82 and 4 at 1.94 Å) [GaF₆ octahedron]", "F1": "2 Ga at 1.94 Å (143° apart), 1 K at 3.14 Å and 2 Rb at 3.18 and 3.50 Å", "F2": "1 Ga at 1.82 Å, 1 K at 2.66 Å and 1 Rb at 2.75 Å"}, "shortest_distances_of_other_pairs_Å": {"K–Ga": 3.64, "Ga–Ga": 3.67}, "lowest_mixture_of_other_formulas": [{"formula": "RbGaF4", "space_group": "Pmmn", "share_of_atoms": 0.667, "formation_energy_eV_per_atom": -3.024, "structure_is_by_analogy": true}, {"formula": "KGaF4", "space_group": "Pnma", "share_of_atoms": 0.333, "formation_energy_eV_per_atom": -3.027, "structure_is_from": "the Materials Project"}], "energy_above_that_mixture_meV_per_atom": 5}, "structure": {"cell": {"a": 7.342, "c": 17.722}, "sites": [["Rb", "6c", 0, 0, 0.3836], ["K", "3a", 0, 0, 0], ["Ga", "9d", 0.5, 0, 0.5], ["F", "18h", 0.1275, 0.8725, 0.1518], ["F", "18h", 0.1449, 0.8551, 0.7319]], "relaxed_in": "r²SCAN", "before_relaxation": {"source": "a calculated one from the Alexandria database", "space_group": "R-3m", "cell": {"a": 7.502, "c": 18.094}, "sites": [["Rb", "6c", 0, 0, 0.3798], ["K", "3a", 0, 0, 0], ["Ga", "9d", 0.5, 0, 0.5], ["F", "18h", 0.1277, 0.8723, 0.1534], ["F", "18h", 0.1476, 0.8524, 0.7325]]}}, "notes_on_the_results": {"notes": ["Through its 6 F, Ga shares corners with 4 Ga (Ga–F–Ga 143°). That count leaves out Rb and K.", "No moments survive from a start with parallel spins.", "The band gap is indirect, from the zone-boundary point k = (0, 0.5, 1) to Γ. The least direct gap lies at Γ. Here k is in the reciprocal axes of the conventional cell."]}, "run_times": {"relaxation_and_ground_state": ["The learned potential PET-MAD, first guess at the structure, which DFT may not use (18 atoms): 16 s on 4 vCPUs (Intel Xeon).", "r²SCAN single point, 2 runs (18 atoms): 10 s (5×5×5 k-mesh) and 15 s (50 k-points, spin-polarised) on 4 vCPUs.", "r²SCAN relaxation (18 atoms, 50 k-points, 6 steps): 29 s on 4 vCPUs (Intel Xeon).", "r²SCAN single point with band energies, 2 runs (18 atoms, 50 k-points): 9 s (bands at 20 k-points) and 19 s (bands at 33 k-points) on 4 vCPUs.", "Together these used 6.5 vCPU-minutes."]}}